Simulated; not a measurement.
{"formula": "AgAl4Se7", "space_group": "Pmn2_1", "property": "Bader charges", "method": {"name": "r²SCAN+rVV10, with Bader's analysis of the density", "program": "our DFT code", "known_error": "In our tests on over 100 crystals, our DFT code's and VASP's mean charges of an element differed by 0.01 e in the median, and by about 0.3 e at most, in perchlorates, where our DFT code's match a calculation with all the electrons."}, "notes": ["Sites are numbered by element in the order of the structure's list, and are given only where an element's atoms differ by 0.05 e or more.", "A Bader charge is not an oxidation state: in a salt it's usually smaller, and in an alloy it also counts how the atoms share the space.", "Our own script averages the atoms' charges, and gives any maximum of the density on a bond between two like atoms of a non-metal or metalloid to those atoms.", "The remaining notes are on the crystal's structure and ground state.", "r²SCAN+rVV10 can choose the wrong magnetic order, or give one to a crystal that really has none."], "caution": "The crystal's structure or ground state is in some doubt; see the notes after the results.", "values": {"mean_charges_e": {"Ag": 0.33, "Al": 2.22, "Se": -1.31}, "charges_of_unlike_sites_e": {"Se1": -1.29, "Se2": -1.2, "Se3": -1.25, "Se4": -1.51}, "mean_basin_volumes_Å3": {"Ag": 27.8, "Al": 6.4, "Se": 37.6}}, "structure": {"cell": {"a": 14.908, "b": 6.892, "c": 6.449}, "sites": [["Ag", "2a", 0, 0.1673, 0], ["Al", "4b", 0.1274, 0.6727, 0.0737], ["Al", "4b", 0.2406, 0.8264, 0.5575], ["Se", "2a", 0, 0.8084, 0.9082], ["Se", "4b", 0.1102, 0.663, 0.4387], ["Se", "4b", 0.1414, 0.3606, 0.9141], ["Se", "4b", 0.2414, 0.1582, 0.4339]], "relaxed_in": "r²SCAN+rVV10", "starting_structure": "a calculated one from the Alexandria database"}, "ground_state": {"method": "r²SCAN+rVV10", "program": "our DFT code", "energy_above_hull_meV_per_atom": 120, "magnetic_order": "ferromagnetic", "kind_of_order_is_decided_in_this_method": false}, "notes_on_the_results": {"notes": ["The basins leave out 4% of the cell, where the density is under 0.001 electrons per bohr³.", "The remaining notes are on the crystal's structure and ground state.", "The magnetic order is undecided, since the lowest states are too close to rank with confidence. DFT often gives a metal weak moments that the real one lacks, so this one's may not be real.", "In r²SCAN+rVV10, a gap as narrow as this crystal's is often half the real one, or less."]}, "run_times": {"this_property": ["Our DFT code, r²SCAN+rVV10 single point with Bader charges (24 atoms, 144 k-points, spin-polarised): 5.2 min on 16 vCPUs (Intel Xeon)."]}}